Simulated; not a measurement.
{"formula": "CsH", "space_group": "Fm-3m", "property": "relaxed structure and ground state", "method": {"name": "PBE0", "program": "dft", "in_general": "The crystal is relaxed with density functional theory in a plane-wave PAW code, using PBE0, a hybrid functional with a quarter of exact exchange, with spin. DFT starts from a learned potential's guess (PET-MAD or PET-OMat) where that lies near the starting structure, and from the starting structure too where the guess goes far. A few collinear magnetic orders are tried wherever a moment survives, and the relaxation keeps the starting symmetry unless such an order lowers it. All this is at 0 K, for perfectly ordered crystals, without zero-point energy, spin–orbit coupling, a Hubbard U or long-range dispersion forces. Here r²SCAN relaxes each crystal first and searches its magnetic orders. PBE0 then relaxes it again on a coarser k-mesh, and its energy is corrected to the usual mesh by the change that r²SCAN shows between the two. In HSE06, where we tested it, that leaves an error of about 2 meV per atom in an insulator, and up to 20 in a metal. Where both functionals give a crystal no moments and a gap of over 0.15 eV, and r²SCAN shows that the coarser mesh displaces its structure, that is corrected in the same way."}, "structure": {"cell": {"a": 6.397}, "sites": [["Cs", "4a", 0, 0, 0], ["H", "4b", 0.5, 0.5, 0.5]], "relaxed_in": "PBE0", "starting_structure": "a measured one from the Crystallography Open Database", "before_relaxation": {"space_group": "Fm-3m", "cell": {"a": 6.376}, "sites": [["Cs", "4a", 0, 0, 0], ["H", "4b", 0.5, 0.5, 0.5]]}}, "values": {"volume_Å3_per_atom": 32.72, "density_g_per_cm3": 3.4, "formation_energy_eV_per_atom": -0.204, "band_gap_eV": 3.97, "least_direct_gap_eV": 3.97, "magnetic_order": "none"}, "measured": ["Measured at an unlisted temperature: a = 6.376 Å (Wyckoff, Crystal Structures, volume 1, 1963; COD 9008622). The relaxed volume is 1.0% larger."], "notes_on_the_results": {"notes": ["Relaxed CsH: space group Fm-3m, 2 atoms in the primitive cell, 32.72 Å³ per atom, 3.40 g/cm³", "Neighbours: Cs has 6 H at 3.20 Å [CsH₆ octahedron]. H has 6 Cs at 3.20 Å.", "Formation energy: −0.204 eV per atom, from bcc Cs (space group Im-3m) and H₂ molecules.", "Magnetism: no moments.", "r²SCAN had relaxed the crystal to 32.40 Å³ per atom.", "Band gap (PBE0): 3.97 eV, direct, at L. On this structure r²SCAN's gap is 2.69 eV, and direct."]}, "run_times": {"this_calculation": ["r²SCAN single point, 4 runs (2 atoms): from 2 s (4×4×4 k-mesh) to 3 s (8×8×8 k-mesh) on 4 vCPUs (Intel Xeon), summing to 11 s.", "r²SCAN relaxation (2 atoms, 5×5×5 k-mesh, 2 steps): 2 s on 4 vCPUs (Intel Xeon).", "PBE0 relaxation (2 atoms, 4×4×4 k-mesh, 5 steps): 13 s on 16 vCPUs (Intel Xeon).", "r²SCAN single point with band energies, 3 runs (2 atoms, 5×5×5 k-mesh): from 2 s (bands at 7 k-points) to 3 s (bands at 12 k-points) on 4 vCPUs (Intel Xeon), summing to 8 s.", "PBE0 single point with band energies (2 atoms, 5×5×5 k-mesh, bands at 1 k-point): 7 s on 16 vCPUs (Intel Xeon).", "Together these used 6.7 vCPU-minutes."]}}